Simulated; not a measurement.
{"formula": "Cs2Zn(N3)4", "space_group": "Pca2_1", "property": "surface energy and band edges", "of": {"face": "(0 1 0)", "termination": "Cs (out of Cs2N2), with half a plane of N at 0.23 Å, half a plane of N at 1.23 Å, half a plane of N at 2.21 Å, CsN2 (out of Cs2N2) at 2.50 Å and N at 2.82 Å beneath it as cut"}, "method": {"name": "r²SCAN on a slab, with HSE06 for the band edges that are marked so", "program": "dft", "known_error": "In our tests on ten faces, ionisation energies were on average 0.4 eV off in HSE06 and 0.8 in r²SCAN, and up to 1.1 and 1.7 too low (MgO), and seven faces' affinities 0.3 and 0.4 eV off on average, and up to 0.9 and 1.2; the surface energy is untested."}, "notes": ["The band edges are the crystal's own, and leave out the face's states in the gap.", "The cut isn't flat, but goes round some atoms.", "The cut breaks 22.3 Cs–N (3.25 to 3.64 Å) bonds per nm², for the two new faces together.", "The slab is bare and stoichiometric. A learned potential (PET-OMat) chose its cut and starting positions, from which r²SCAN relaxed it, with its middle held. A reconstruction may have been missed.", "The remaining notes are on the crystal's structure and ground state.", "r²SCAN makes azides too stable beside N₂. So an azide can seem stable though the real one would release energy by giving off N₂.", "The gap in r²SCAN is typically 20 to 30% too narrow, by our tests."], "structure": {"cell": {"a": 21.666, "b": 6.842, "c": 7.443}, "sites": [["Cs", "4a", 0.0154, 0.1769, 0], ["Cs", "4a", 0.1953, 0.181, 0.2552], ["Zn", "4a", 0.1309, 0.571, 0.7665], ["N", "4a", 0.0561, 0.2309, 0.413], ["N", "4a", 0.0572, 0.3384, 0.5331], ["N", "4a", 0.056, 0.4481, 0.6571], ["N", "4a", 0.0945, 0.8062, 0.2008], ["N", "4a", 0.1089, 0.6724, 0.1157], ["N", "4a", 0.1073, 0.8576, 0.7381], ["N", "4a", 0.1239, 0.5321, 0.0308], ["N", "4a", 0.1354, 0.0009, 0.775], ["N", "4a", 0.1599, 0.1468, 0.8109], ["N", "4a", 0.2059, 0.5347, 0.6188], ["N", "4a", 0.2286, 0.6801, 0.5581], ["N", "4a", 0.2482, 0.8165, -0.0028]], "relaxed_in": "r²SCAN", "starting_structure": "a measured one from the Crystallography Open Database", "slab": {"atoms": 180, "thickness_A": 20.5, "surface_cell": {"a": 7.44, "b": 21.67, "gamma": 90.0}}}, "values": {"surface_energy_J_per_m2": 0.2, "ionisation_energy_eV": 4.69, "electron_affinity_eV": 0.34, "ionisation_energy_hse06_eV": 5.22, "electron_affinity_hse06_eV": -0.09, "filled_surface_states_above_valence_top_eV": 0.55, "tensile_surface_stress_averaged_over_directions_N_per_m": 0.2, "outer_atoms_move_out_from_slab_middle_A": {"Cs": -0.5}}, "ground_state": {"method": "r²SCAN", "program": "dft", "energy_above_hull_meV_per_atom": 166, "magnetic_order": "none"}, "run_times": {"this_property": ["The learned potential PET-OMat, first guess at the structure, which DFT may not use (60 atoms): 15 s on 4 vCPUs (AMD EPYC).", "The learned potential PET-OMat, screening and relaxations of candidate slabs, 5 runs: from 8 s (at most 128 atoms) to 24 min (at most 128 atoms, 8 faces) on 16 vCPUs (AMD EPYC), summing to 66 min.", "r²SCAN relaxation in a fixed cell, 9 runs (cell with vacuum): from 52 s (60 atoms, 9 k-points, 7 steps) to 13 min (180 atoms, 3 k-points, 29 steps) on 16 vCPUs (Intel Xeon), summing to 32 min.", "r²SCAN single point, 15 runs: from 16 s (60 atoms, 12 k-points) to 1.9 min (120 atoms, 9 k-points, cell with vacuum) on 16 vCPUs (Intel Xeon), summing to 13 min.", "r²SCAN single point with band energies, 5 runs: from 19 s (60 atoms, 9 k-points, bands at 1 k-point) to 4.6 min (180 atoms, 3 k-points, bands at 10 k-points, cell with vacuum) on 16 vCPUs (Intel Xeon), summing to 17 min.", "HSE06 single point with band energies (60 atoms, 9 k-points, bands at 2 k-points): 2.4 min on 32 vCPUs (Intel Xeon).", "HSE06 single point, 3 runs (cell with vacuum): from 1.7 min (60 atoms, 4 k-points) to 4.0 min (120 atoms, 2 k-points) on 16 vCPUs (Intel Xeon), summing to 7.4 min.", "Together these used 37 vCPU-hours.", "These runs were for 5 cuts of its faces together."]}}